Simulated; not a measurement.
{"formula": "Zr3TiO8", "space_group": "I-42m", "property": "point defect", "of": {"defect": "Zr on Ti's site"}, "method": {"name": "r²SCAN supercell at one k-point, searched from several starting structures in PBEsol, corrected for its size, and set against HSE06's band edges", "program": "VASP 6.6.1, with our DFT code for the band edges and the permittivity, and pydefect 0.10.1 for the correction", "known_error": "This sort of defect wasn't checked systematically, but donors' levels deeper than 0.1 eV were 0.4 eV from measured ones on average, and anion vacancies' 0.6 eV; formation energies were 0.5 eV off for Schottky and Frenkel pairs, nearly all in halides, and a like calculation of neutral oxygen vacancies was 0.8 eV off."}, "notes": ["Charges from +2 to −2 were calculated, in a supercell of 60 atoms whose images lie 9.5 Å apart. There, at one mean-value k-point, away from Γ, VASP relaxed 14 defect structures with PBEsol, and then, with r²SCAN, the best at each charge that the defect held. A relaxation stops, often at its first step in the second functional, once it is predicted to gain under 4 meV more in the first or 8 meV in the second, and that gain is counted. One that runs out of steps may have up to 50 meV left. The size correction (after Kumagai and Oba) uses a static permittivity of 18 to 49 by axis.", "Where Zr has a partly filled d or f shell, its levels are less sure, since r²SCAN misplaces such a shell.", "The remaining notes are on the crystal's structure and ground state.", "In a wide-gap oxide of Ti, V, Nb, Ta, Mo or W, the gap in r²SCAN is typically 0 to 15% below the measured edge of absorption, by our tests."], "values": {"host_band_gap_eV": 5.13, "stable_charges": [2, 0], "transition_levels": [{"charges": "+2/0", "above_valence_band_eV": 0.83, "below_conduction_band_eV": 4.3}], "formation_energy_with_fermi_level_at_valence_band_top_eV": {"+2": -1.46, "0": 0.2}, "formation_energy_with_fermi_level_in_mid_gap_eV": 0.2, "growth_for_these_energies": {"favours_the_defect": "most", "chemical_potentials_from_elements_at_0_K_eV": {"Zr": -3.2, "Ti": -1.95}, "in_equilibrium_with": ["the phases into which the crystal would decompose, in its place", "solid ZrO₂ from the Materials Project"]}}, "structure": {"cell": {"a": 5.041, "c": 10.462}, "sites": [["Zr", "2a", 0, 0, 0], ["Zr", "4d", 0, 0.5, 0.25], ["Ti", "2b", 0, 0, 0.5], ["O", "8i", 0.2073, 0.2073, 0.1572], ["O", "8i", 0.2222, 0.2222, 0.4085]], "relaxed_in": "r²SCAN", "starting_structure": "a calculated one from the Materials Project"}, "ground_state": {"method": "r²SCAN", "program": "our DFT code", "energy_above_hull_meV_per_atom": 22, "magnetic_order": "none"}, "notes_on_the_results": {"notes": ["Aligned by the mean electrostatic potential, HSE06's valence-band top lies 0.69 eV below r²SCAN's, and its conduction-band bottom 0.59 eV above r²SCAN's, whose gap is 3.85 eV with the supercell's settings. Unless it is said below, a deep level stays put while those edges move, so its depth changes by that edge's shift.", "The level (+2/0) takes more than one electron at once (negative U), and there the charge +1 lies 0.48 eV higher with its hole self-trapped (and its self-interaction taken out).", "At a charge of 0, it has 4 O at 2.00 Å, where Ti had 4 O at 1.85 Å. At a charge of +2, it has 6 O at 1.96 to 2.35 Å, where Ti had 4 O at 1.85 Å, and lies 0.3 Å off the site, and one O atom has moved 1.2 Å off its site.", "These energies put the crystal 22 meV per atom above its competing phases of other formulas, which is within the functional's error, so it is taken as level with them, which narrows the chemical potentials' range or fixes them.", "The following capture's numbers are only for information, and aren't settled, since one of its two states is never stable. At a charge of +1 the defect can capture an electron from the conduction-band bottom, which frees 4.78 eV. The atoms then move, by 3.4 amu^½ Å in mass-weighted distance, and give 1.09 eV to phonons, so the emission peaks at 3.69 eV. Of that relaxation, 0.32 eV is the correction for the cell's size, mostly for the ions' polarisation beyond it. The motion and its forces are only those within the cell. By the forces that set off that motion, the phonons' mean energy is 47 meV, and so the Huang–Rhys factor is 23. That makes the band 0.53 eV wide at half its height in the cold, and 0.63 eV at 300 K. The two states' parabolas cross 3.1 eV up, which is the classical barrier to capture without light. Any error in HSE06's gap passes into these energies. This capture is at the level (+1/0), 0.35 eV above the valence-band top and 4.78 eV below the conduction-band bottom. That isn't among the levels above, since the state at a charge of +1 misses being stable by 0.48 eV where it comes nearest. In that state the hole traps itself. 61% of its orbital is on one O, with 10% on another O nearby. The first O's 4 bonds to Zr, of 2.08 to 2.53 Å, lengthen by between 0.04 and 0.31 Å. The O moves 0.21 Å relative to those neighbours.", "With the Fermi level at the valence-band top, the formation energy is −0.15 eV at a charge of +1. By these runs that charge is never stable.", "O₂ is taken as no richer than at 1000 K and 1 bar, and all else is at 0 K. With the Fermi level less than 0.73 eV above the valence-band top its energy is below zero, so it would form until it had pushed the Fermi level back.", "By this method, but for the move of the valence-band top to HSE06's, the last hole at a charge of +2 is bound hardly more deeply, if at all, than one that traps itself in the perfect crystal, which gains 0.44 eV with its self-interaction avoided. So it may belong or pass to the host, and that charge may not be stable. An electron that might trap itself beside it wasn't sought. This Zr has no valence electron left to give once the defect's charge is 0, so at +2 the further holes are on the host's atoms, some of which may have formed a new bond. Only the nearest neighbours are listed, so longer bonds may be left out. In such a compound of Ti, HSE06's gap may be too wide as well as too narrow, and the levels' depths err with it. The edges' error also passes into the formation energies of charged states, and of those with a shallow or localised carrier."]}, "run_times": {"this_property": ["Our DFT code, r²SCAN single point (12 atoms, 75 k-points): 4 s on 4 vCPUs (AMD EPYC 9R45).", "Our DFT code, HSE06 single point with band energies (12 atoms, 75 k-points, bands at 6 k-points): 58 s on 16 vCPUs (AMD EPYC).", "Our DFT code, r²SCAN single point with band energies (12 atoms, 147 k-points, bands at 4 k-points): 7 s on 4 vCPUs (AMD EPYC).", "Our DFT code, r²SCAN DFPT Γ-point phonons, permittivity and Born charges with their ground state (12 atoms, 75 k-points, further k-points of its own for the field's response): 16 s on 16 vCPUs (Intel Xeon).", "pydefect, finite-size charge corrections, 17 runs: 2 to 4 s each on 4 vCPUs (AMD EPYC), summing to 44 s.", "Its runs, timed or not, include those on the perfect crystal, and any on an element, but not those behind its hull of competing phases."]}}